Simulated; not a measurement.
{"formula": "Cu2ZnSnTe2Se2", "space_group": "C2", "property": "surface energy and work function", "of": {"face": "(1 1 0)", "terminations": ["half a plane of Zn, with Se at 0.46 Å beneath it as cut", "half a plane of Zn, with Te at 0.64 Å beneath it as cut"]}, "method": {"name": "r²SCAN+rVV10 on a slab", "program": "dft", "known_error": "In our r²SCAN tests, work functions were 0.2 eV too low on average and up to 0.7 (37 faces of 16 crystals), and five elements' mean surface energies within 21% of measurement; compounds' are untested."}, "notes": ["The surface stress is rough: in our test on one face of a metal, it went from 0.8 to 1.9 N/m with the mesh and the thickness.", "The cut leaves half of one plane on each side, and a face that ends in a whole plane can have very different values.", "The cut breaks 2.6 Cu–Se (2.40 Å), 2.6 Cu–Te (2.55 Å), 2.6 Zn–Se (2.47 Å) and 2.6 Zn–Te (2.64 Å) bonds per nm², for the two new faces together.", "The slab's two sides differ, so its energy and stress are their means, and any pair of numbers is in the order of the terminations.", "The slab is bare and stoichiometric. A learned potential (PET-OMat) chose its cut and starting positions, from which r²SCAN+rVV10 relaxed it, with its middle held. A reconstruction may have been missed, and no other thickness was tried.", "The values leave out spin–orbit coupling.", "The remaining notes are on the crystal's structure and ground state.", "r²SCAN+rVV10 puts Cu's and Ag's filled d levels too high, so such a compound's gap is typically 0.6 to 1.1 eV too narrow, and can close."], "caution": "Some of these results are doubtful; see the notes after them.", "structure": {"cell": {"a": 13.128, "b": 5.882, "c": 5.869, "beta": 116.36}, "sites": [["Cu", "4c", 0.25, 0, 0.2766], ["Zn", "2a", 0, 0.5186, 0], ["Sn", "2b", 0, 0.9775, 0.5], ["Te", "4c", 0.1383, 0.2591, 0.8968], ["Se", "4c", 0.1333, 0.7389, 0.3715]], "relaxed_in": "r²SCAN+rVV10", "starting_structure": "a calculated one from the Open Quantum Materials Database", "slab": {"atoms": 48, "thickness_A": 15.8, "surface_cell": {"a": 7.19, "b": 11.0, "gamma": 102.8}}}, "values": {"mean_surface_energy_J_per_m2": 0.6, "work_function_eV": null, "mean_tensile_surface_stress_averaged_over_directions_N_per_m": -0.1, "outer_atoms_move_out_from_slab_middle_A": [{"Zn": -1.55}, {"Zn": -2.18}]}, "ground_state": {"method": "r²SCAN+rVV10", "program": "dft", "energy_above_hull_meV_per_atom": 36, "magnetic_order": "none"}, "notes_on_the_results": {"notes": ["The crystal has next to no gap, but the slab has one of 0.43 eV, and its Fermi level is taken at the middle of that. So its levels are unreliable, and aren't given as values.", "Relaxing forms new Cu–Zn bonds of 2.49 Å.", "It moves Zn atoms by up to 2.3 Å, so the values are of a face that has rearranged, and may no longer end as it was cut.", "Another cut of this face gives 0.67 J/m², as the mean of its two sides.", "Another cut of this face gives 0.64 J/m², as the mean of its two sides."]}, "run_times": {"this_property": ["The learned potential PET-OMat, first guess at the structure, which DFT may not use (8 atoms): 7 s on 4 vCPUs (AMD EPYC).", "The learned potential PET-OMat, screening and relaxations of candidate slabs, 3 runs (at most 112 atoms): from 66 s (1 face) to 6.3 min (15 faces) on 16 vCPUs (AMD EPYC), summing to 8.7 min.", "r²SCAN+rVV10 relaxation in a fixed cell, 7 runs (cell with vacuum): from 47 s (24 atoms, 49 k-points, 4 steps) to 7.3 min (48 atoms, 24 k-points, 13 steps) on 16 vCPUs (AMD EPYC), summing to 25 min.", "r²SCAN+rVV10 single point, 13 runs: from 44 s (8 atoms, 1,040 k-points) to 2.5 min (48 atoms, 40 k-points, cell with vacuum) on 16 vCPUs (AMD EPYC), summing to 20 min.", "r²SCAN+rVV10 single point with band energies, 5 runs (cell with vacuum): from 86 s (24 atoms, 100 k-points, bands at 28 k-points) to 3.7 min (48 atoms, 50 k-points, bands at 18 k-points) on 16 vCPUs (AMD EPYC), summing to 14 min.", "Together these used 18 vCPU-hours.", "These runs were for 7 cuts of its faces together."]}}